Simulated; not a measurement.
{"formula": "ThSe3", "space_group": "P2_1/m", "property": "lattice thermal conductivity", "of": {"temperature_K": 600}, "method": {"name": "the phonons' Boltzmann equation with three-phonon, four-phonon and isotope scattering, and wave-like tunnelling between branches, on forces from r²SCAN+rVV10", "program": "The DFT code, phono3py 4.13 and FourPhonon 1.3, with our own scripts for the force constants", "known_error": "In our test of r²SCAN+rVV10 near 300 K on 14 crystals of layers or chains, and none of molecules, it was typically a factor of 1.4 from the measured value, and mostly too high."}, "notes": ["The conductivity is a mean over directions, for the perfect lattice as it is at 0 K, whether or not that survives to this temperature.", "The force constants were fitted to the forces in 178 randomly displaced supercells, with Born charges found by perturbation theory with r²SCAN.", "Across weak bonds the value is the least sure: in three layered crystals, other random supercells moved it by 11 to 24%, and the ratio of the best direction to the worst by up to 37%.", "The strongest bonds set the cubic forces' share, which says little of a loosely held atom.", "The carriers' medians are weighted by the heat that each mode carries, and that of the free path needn't be the product of the other two. These medians follow whichever modes still carry the heat, so more scattering can raise them.", "The carriers' speed along a direction is only its part that way, and the figures that name no direction are of the mean.", "Branches are counted from the lowest at each wavevector.", "The phonons' mesh has 1,309 wavevectors, and a listed mode's share of the heat is that of all its equivalent wavevectors together. The modes nearest Γ also stand for the longer waves that the mesh misses, so their shares, and those of the lowest frequencies, depend on the mesh. The four-phonon rates are sampled at random, so the lifetime and share of a mode that is scattered mostly that way can be far off.", "Tunnelling between branches is in the conductivity, and is left out of the shares of the heat and of the medians.", "An element's sites are numbered in the order in which the structure lists them.", "Wavevectors q are in the reciprocal axes of the conventional cell.", "The vibrations are calculated without spin–orbit coupling, which can shift them with such heavy atoms.", "The remaining notes are on the crystal's structure and ground state.", "The gap in r²SCAN+rVV10 is typically 20 to 30% too narrow, by our tests."], "caution": "Some of these results are doubtful; see the notes after them.", "values": {"conductivity_W_per_m_K": 1.3, "conductivity_by_axis_W_per_m_K": {"a": 1.4, "b": 2.1, "c": 0.37}, "principal_conductivities_W_per_m_K": [0.36, 1.4, 2.1], "isotopically_pure_conductivity_W_per_m_K": 1.3, "conductivity_in_100_nm_grains_W_per_m_K": 1.0, "conductivity_by_axis_within_one_100_nm_grain_W_per_m_K": {"a": 1.2, "b": 1.6, "c": 0.27}, "frequency_below_which_heat_is_carried_in_100_nm_grains_cm-1": {"50%": 36, "90%": 120}, "percent_of_heat_by_the_lowest_three_branches_in_100_nm_grains": 67, "lattice_thermal_diffusivity_mm2_per_s": 0.93, "isochoric_heat_capacity_MJ_per_m3_K": 1.41, "heat_carriers": {"median_free_path_nm": 16, "median_speed_km_per_s": 1.4, "median_lifetime_ps": 9.7, "percent_of_heat_capacity_that_carries_half_the_heat": 1.7}, "heat_carriers_along_the_best_direction": {"median_speed_km_per_s": 1.3, "median_lifetime_ps": 9.1, "percent_of_heat_capacity_that_carries_half_the_heat": 1.4}, "heat_carriers_along_the_worst_direction": {"median_speed_km_per_s": 0.97, "median_lifetime_ps": 24, "percent_of_heat_capacity_that_carries_half_the_heat": 0.12}, "frequency_below_which_heat_is_carried_cm-1": {"50%": 31, "90%": 87}, "percent_of_heat_by_frequency_cm-1": {"0 to 20": 28, "20 to 40": 37, "40 to 60": 15, "60 to 80": 8, "80 to 100": 3, "100 to 120": 1, "120 to 140": 2, "140 to 160": 3, "over 160": 3}, "percent_of_heat_by_branch": {"1": 22, "2": 28, "3": 24, "4": 4, "5": 3, "6": 3, "7 to 24": 17}, "modes_that_carry_the_most_heat": [{"branch": 3, "at": "q = (0, 1/17, 0)", "equivalent_wavevectors": 2, "frequency_cm-1": 17, "speed_km_per_s": 3.7, "lifetime_ps": 80, "percent_of_heat": 4.2}, {"branch": 2, "at": "q = (0, 1/17, 0)", "equivalent_wavevectors": 2, "frequency_cm-1": 7, "speed_km_per_s": 1.6, "lifetime_ps": 230, "percent_of_heat": 2.3}, {"branch": 2, "at": "q = (1/11, 0, 0)", "equivalent_wavevectors": 2, "frequency_cm-1": 9, "speed_km_per_s": 1.6, "lifetime_ps": 180, "percent_of_heat": 2.2}, {"branch": 3, "at": "q = (1/11, 1/17, 0)", "equivalent_wavevectors": 4, "frequency_cm-1": 22, "speed_km_per_s": 3.1, "lifetime_ps": 30, "percent_of_heat": 2.1}, {"branch": 3, "at": "q = (0, 1/17, 1/7)", "equivalent_wavevectors": 4, "frequency_cm-1": 20, "speed_km_per_s": 3.1, "lifetime_ps": 23, "percent_of_heat": 1.6}, {"branch": 1, "at": "q = (0, 1/17, 1/7)", "equivalent_wavevectors": 4, "frequency_cm-1": 9, "speed_km_per_s": 1.4, "lifetime_ps": 89, "percent_of_heat": 1.3}, {"branch": 3, "at": "q = (1/11, 1/17, −1/7)", "equivalent_wavevectors": 4, "frequency_cm-1": 23, "speed_km_per_s": 2.9, "lifetime_ps": 22, "percent_of_heat": 1.3}, {"branch": 3, "at": "q = (1/11, 0, 0)", "equivalent_wavevectors": 2, "frequency_cm-1": 17, "speed_km_per_s": 3.1, "lifetime_ps": 23, "percent_of_heat": 1.0}], "heat_capacity_weighted_anharmonic_linewidth_percent_of_frequency": 4.0, "that_linewidth_without_four_phonon_scattering_percent": 1.9, "cubic_forces_at_classical_thermal_displacements_percent_of_harmonic": 26, "four_phonon_percent_of_heat_carrying_phonons_scattering": 27, "tunnelling_percent_of_conductivity": 7}, "structure": {"cell": {"a": 5.746, "b": 4.239, "c": 9.624, "beta": 97.33}, "sites": [["Th", "2e", 0.2161, 0.25, 0.3412], ["Se", "2e", 0.0355, 0.25, 0.8334], ["Se", "2e", 0.6255, 0.25, 0.8437], ["Se", "2e", 0.736, 0.25, 0.4388]], "relaxed_in": "r²SCAN+rVV10", "starting_structure": "a calculated one from the Materials Project"}, "ground_state": {"method": "r²SCAN+rVV10", "program": "dft", "energy_above_hull_meV_per_atom": 6, "magnetic_order": "none"}, "notes_on_the_results": {"notes": ["The direction of the lowest principal value lies 2° from the normal to a and b.", "The conductivity would be 63% higher without four-phonon scattering, and 4% lower in the relaxation-time approximation. The rise without four-phonon scattering is more than those collisions' share suggests, partly since it rests on modes with little other scattering, which are sampled coarsely.", "Our own correction for the longest sound waves, which phono3py's mesh samples poorly, gives 9% of the conductivity.", "The grains' walls are taken to scatter every phonon. The conductivity in grains includes 0.10 W/(m K) of tunnelling, which was calculated again with the walls' scattering added to the modes' widths. The values by axis within one grain include tunnelling.", "Tunnelling isn't calculated again for the mean values without four-phonon scattering and with one isotope of each element, but is held at 0.09 W/(m K).", "By the fitted force constants, the lowest optical mode at Γ is 44 cm⁻¹, with 88% of its kinetic energy on Se (47% on Se2 and 39% on Se1) and 12% on Th; and the lowest mode of the waves that double the cell, at q = (0, 0, 1/2), is 15 cm⁻¹, moving the atoms mostly along a, with 55% of its kinetic energy on Th and 45% on Se (19% on Se3 and 13% on Se2). Under 40 cm⁻¹ the fit can be off by tens of cm⁻¹, and can hide a weak instability. A mode can be low because its atoms are heavy, so these shares needn't show which atom is held most loosely.", "At 600 K its phonons are strongly damped. Heat then also shifts their frequencies, which is left out, and can change the value by a third or more.", "A separate calculation of its harmonic spectrum, by frozen waves, found no imaginary mode at its own wavevectors."]}, "run_times": {"this_property": ["Drawing of randomly displaced supercells: 1 s on 4 vCPUs (AMD EPYC).", "r²SCAN+rVV10 single point, 174 runs: from 8 s (32 atoms, 8 k-points) to 39 s (40 atoms, 24 k-points) on 16 vCPUs (AMD EPYC), summing to 42 min.", "r²SCAN+rVV10 single point, 8 runs (24 atoms, 8 k-points): 20 to 29 s each on 4 vCPUs (AMD EPYC), summing to 3.4 min.", "r²SCAN DFPT permittivity and Born charges with their ground state (8 atoms, 72 k-points, further k-points of its own for the field's response): 40 s on 16 vCPUs (AMD EPYC).", "phono3py and FourPhonon, phonon Boltzmann transport with three-phonon scattering and randomly sampled four-phonon processes, after a fit of force constants to given forces (8 atoms, 1,309 three-phonon q-points): 4.6 min on 16 vCPUs (AMD EPYC).", "Together these used 13 vCPU-hours."]}}